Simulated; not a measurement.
{"formula": "PbMgSi2O6", "space_group": "C2/c", "property": "effective masses", "method": {"name": "r²SCAN without spin–orbit coupling or phonons, as the bare bands' conductivity masses, averaged over each edge's carriers at 300 K", "program": "The DFT code and BoltzTraP2 26.3.1", "known_error": "Without spin–orbit coupling, masses in compounds of Tl, Pb, Bi, Po or At can be far off, and in our tests on two lead chalcogenides were about four times the measured ones or more."}, "notes": ["A carrier's mass is the harmonic mean over directions.", "The distance to the next band is the least at one k-point, among the states within 0.1 eV of the edge.", "Spin–orbit coupling on its heavy atoms can change the masses markedly.", "Coordinates of k are in the reciprocal axes of the conventional cell.", "The remaining notes are on the crystal's structure and ground state.", "The gap in r²SCAN is typically 20 to 30% too narrow, by our tests.", "With spin–orbit coupling a gap in r²SCAN is usually too narrow, so it needn't be nearer the real one than the gap without."], "values": {"electron_mass_mₑ": 0.88, "electron_masses_by_direction_mₑ": {"at 8° from c": 0.58, "along b": 0.8, "at 8° from the normal to the bc plane": 2.3}, "electron_density_of_states_mass_mₑ": 0.99, "effective_density_of_conduction_states_at_300_K_per_cm3": 2.5e+19, "conduction_bottom_at": "zone-boundary point k = (1, 0, 0)", "distance_to_the_next_conduction_band_eV": 1.01, "hole_mass_mₑ": 1.8, "hole_masses_by_direction_mₑ": {"at 25° from the normal to the ab plane": 0.8, "along [10−1]": 3.0, "along b": 10}, "hole_density_of_states_mass_mₑ": 2.9, "effective_density_of_valence_states_at_300_K_per_cm3": 1.2e+20, "valence_top_at": "zone-boundary point k = (1, 0, 0)", "distance_to_the_next_valence_band_eV": 0.28}, "structure": {"cell": {"a": 9.913, "b": 9.239, "c": 5.342, "beta": 105.07}, "sites": [["Pb", "4e", 0, 0.2072, 0.25], ["Mg", "4e", 0, 0.5957, 0.25], ["Si", "8f", 0.2179, 0.0897, 0.7859], ["O", "8f", 0.1129, 0.4204, 0.135], ["O", "8f", 0.1452, 0.2442, 0.7117], ["O", "8f", 0.1619, 0.0144, 0.0224]], "relaxed_in": "r²SCAN", "starting_structure": "a calculated one from the Alexandria database"}, "ground_state": {"method": "r²SCAN", "program": "dft", "energy_above_hull_meV_per_atom": 12, "magnetic_order": "none"}, "run_times": {"this_property": ["r²SCAN single point with band energies, 5 runs (20 atoms, 40 k-points): from 15 s (bands at 259 k-points) to 30 s (bands at 291 k-points) on 16 vCPUs (Intel Xeon), summing to 1.7 min.", "BoltzTraP2, band interpolation and Boltzmann transport (20 atoms, 3 bands, 594 irreducible k-points): 6 s on 4 vCPUs (Intel Xeon).", "Together these used 28 vCPU-minutes."]}}